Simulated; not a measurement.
{"formula": "Ce2YbPdPt2Sn3", "space_group": "Amm2", "property": "Bader charges", "method": {"name": "r²SCAN, with Bader's analysis of the density", "program": "our DFT code", "known_error": "In our tests on over 100 crystals, our DFT code's and VASP's mean charges of an element differed by 0.01 e in the median, and by about 0.3 e at most, in perchlorates, where our DFT code's match a calculation with all the electrons."}, "notes": ["A Bader charge is not an oxidation state: in a salt it's usually smaller, and in an alloy it also counts how the atoms share the space.", "Our own script averages the atoms' charges, and gives any maximum of the density on a bond between two like atoms of a non-metal or metalloid to those atoms.", "Electrons between the atoms, as in an electride, count as an atom's unless the density has a maximum there.", "The values leave out spin–orbit coupling.", "The remaining notes are on the crystal's structure and ground state.", "r²SCAN leaves the 4f electron of trivalent Ce at the Fermi level, which can make an insulator a metal. A partly filled 4f shell has several states in r²SCAN, and a calculation can end in one that is up to 0.1 eV per atom above the lowest. r²SCAN binds trivalent Yb too weakly, by about 0.6 eV for each Yb atom beyond its usual error, and divalent YbCl₂ by 0.4, in our tests against measurement. It also puts Yb's filled 4f levels too high, which narrows the gap of a compound of divalent Yb or closes it.", "r²SCAN can give a metal moments that are too large, or that the real one lacks, and can choose the wrong order."], "caution": "The crystal's structure or ground state is in some doubt; see the notes after the results.", "values": {"mean_charges_e": {"Ce": 1.49, "Yb": 1.45, "Pd": -1.0, "Pt": -1.58, "Sn": -0.09}, "mean_basin_volumes_Å3": {"Ce": 20.4, "Yb": 16.3, "Pd": 21.2, "Pt": 27.2, "Sn": 23.7}}, "structure": {"cell": {"a": 4.129, "b": 13.077, "c": 7.546}, "sites": [["Ce", "4d", 0, 0.2084, 0], ["Yb", "2a", 0, 0, 0.3792], ["Pd", "2a", 0, 0, 0.7913], ["Pt", "4e", 0.5, 0.1675, 0.2888], ["Sn", "2b", 0.5, 0, 0.0476], ["Sn", "4e", 0.5, 0.1231, 0.662]], "relaxed_in": "r²SCAN", "starting_structure": "a calculated one from the Open Quantum Materials Database"}, "ground_state": {"method": "r²SCAN", "program": "our DFT code", "energy_above_hull_meV_per_atom": 0, "magnetic_order": "antiferromagnetic", "kind_of_order_is_decided_in_this_method": false}, "notes_on_the_results": {"notes": ["The remaining notes are on the crystal's structure and ground state.", "The magnetic order is undecided, since the lowest states are too close to rank with confidence.", "Spin–orbit coupling takes the ground state's density of states at the Fermi level from 1.06 to 1.55 per eV per atom. So large a change may come from a sharp peak, and is then unreliable."]}, "run_times": {"this_property": ["Our DFT code, r²SCAN single point with Bader charges (18 atoms, 240 k-points, spin-polarised): 23 min on 16 vCPUs (AMD EPYC)."]}}